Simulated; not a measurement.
{"formula": "ScCoGa2", "space_group": "Cmcm", "property": "optical response and colour of a metal", "method": {"name": "r²SCAN", "program": "dft", "known_error": "In our tests on 21 metals, its reflectance near 633 nm missed the measured one by 4 percentage points in the median, but by 19 to 28 in copper, TiN and AuAl₂, and in an earlier test by 38 in VN."}, "notes": ["The spectrum is that of independent particles, without local fields or spin–orbit coupling. The free electrons' damping isn't calculated, but taken as 0.1 eV. The transitions between bands are smeared by 0.1 eV, and their lifetimes, which would smooth peaks and dips, are left out.", "A reflectance is a flat surface's at normal incidence, and the colour is that of its mirror reflection in daylight. They and ε are means over polarisations. The film is free-standing and has that mean ε, and the sunlight is AM1.5G. The sphere is far smaller than the wavelength, and a value for a range is a mean over photon energy.", "The lowest plasmon is taken as the first energy at which ε₁ rises through zero with an ε₂ under 2, or under 5 if that zero is sharp. The strongest peak of energy loss can lie far higher. Over 8 eV ε₁ often grazes zero, so the plasmon can be many eV wide, and another zero could have counted. Its energy hasn't been tested against measurement.", "The remaining notes are on the crystal's structure and ground state.", "r²SCAN puts the magnetic metals Cr, Fe and Co too low in energy beside many of their compounds, so one that has been made can seem unstable, most of all where that element is among its competing phases."], "values": {"unscreened_plasma_energy_of_free_electrons_eV": 4.27, "least_unscreened_plasma_energy_over_polarisations_eV": 3.96, "polarisation_of_plasmon_and_onset": "along a", "lowest_plasmon_eV": 15.41, "interband_onset_eV": null, "reflectance_percent": {"450 nm": 49, "550 nm": 49, "633 nm": 51, "650 nm": 52}, "permittivity_at_633_nm": {"ε1": 1.1, "ε2": 18}, "interband_ε2": {"0.5 eV": 55, "0.75 eV": 38, "1 eV": 20, "1.25 eV": 15, "1.5 eV": 21, "2 eV": 18, "3 eV": 13, "5 eV": 10}, "colour_CIELAB": {"L*": 76, "a*": 1, "b*": 1, "C*": 1}, "sunlight_absorbed_by_an_opaque_piece_percent": 44, "daylight_through_a_10_nm_film_percent": 26, "width_of_hyperbolic_range_eV": 0.0, "absorption_of_a_small_sphere_in_water_um2_per_um3": {"400 to 700 nm": 16, "700 to 1350 nm": 6.3}, "mean_interband_ε2_from_800_to_2500_nm": 28}, "structure": {"cell": {"a": 3.986, "b": 9.435, "c": 6.49}, "sites": [["Sc", "4c", 0, 0.0714, 0.25], ["Co", "4c", 0, 0.7934, 0.25], ["Ga", "8f", 0, 0.3579, 0.0516]], "relaxed_in": "r²SCAN", "starting_structure": "a calculated one from the Open Quantum Materials Database"}, "ground_state": {"method": "r²SCAN", "program": "dft", "energy_above_hull_meV_per_atom": 25, "magnetic_order": "none"}, "notes_on_the_results": {"notes": ["The free electrons' plasma energy is 4.27 eV (4.7 along a, 4.0 along b and 4.1 along c). The plasmon is given for light polarised along a, where the crystal conducts best. That polarisation's ε₁ first rises through zero at 2.40 eV, but with an ε₂ of 10 that is too damped to count as a plasmon. The lowest zero that is sharp, or has little loss, is the plasmon at 15.41 eV.", "Up to 8 eV, the mean ε₂ of the transitions between bands has a local peak of 22 at 1.6 eV. For light polarised along a, the ε₂ of the transitions between bands is already over 1 at 0.3 eV, the lowest energy that is looked at, so no onset is given. A clear window, in which it stays under 1 just above the plasmon, is looked for only where the plasmon lies under 5 eV.", "At 633 nm, by axis, ε is −1.2 + 13i along a, 3.1 + 23i along b and 1.3 + 19i along c. Depending on the polarisation, it reflects 48% along a, 54% along b and 51% along c, a contrast of 6 points.", "The absorption of a small sphere of it in water has no strong, clear peak between 0.5 and 5 eV, but rises to 50 μm² per μm³ by 5 eV. The sphere's plasmon needs ε₁ near −3.5 and a small ε₂.", "From 1.04 eV to 5.66 eV, ε₁ is negative for one polarisation and positive for another. But to count as hyperbolic it has to be larger in size than ε₂ in both, and no such range is 0.05 eV wide. Within that stretch it comes nearest at 1.23 eV, where ε is −13 + 18i along a, 11 + 15i along b and −1.8 + 14i along c."]}, "run_times": {"this_property": ["r²SCAN single point with independent-particle optics (8 atoms, 540 k-points, 58 empty bands, k·p interpolation between the k-points): 31 min on 4 vCPUs (AMD EPYC)."]}}